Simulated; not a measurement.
{"formula": "Sr3Ta6Si4O26", "space_group": "P-62m", "property": "point defect", "of": {"defect": "Sr vacancy"}, "method": {"name": "HSE06 supercell at one k-point, with the atoms held where r²SCAN left them after a search in PBEsol, and corrected for its size", "program": "VASP 6.6.1, with our DFT code for the band gap and the permittivities, and pydefect 0.10.1 for the correction"}, "notes": ["Charges from +2 to −2 were calculated, in a supercell of 117 atoms whose images lie 11.7 Å apart. There, at one mean-value k-point, away from Γ, VASP relaxed 38 defect structures with PBEsol, and then, with r²SCAN, the best at each charge that the defect held. A relaxation stops, often at its first step in the second functional, once it is predicted to gain under 4 meV more in the first or 8 meV in the second, and that gain is counted. One that runs out of steps may have up to 50 meV left. The size correction (after Kumagai and Oba) uses a static permittivity of 30 to 71 by axis.", "At a charge of 0 or above, the vacancy's holes can bond the anions around it in many ways. So further starting structures brought those anions together, or moved one towards the empty site. The most promising new structures, if any, were also relaxed in r²SCAN, and count where it finds them clearly lower. A still lower one isn't ruled out.", "Only the nearest neighbours are listed, so longer bonds may be left out.", "The remaining notes are on the crystal's structure and ground state.", "In a wide-gap oxide of Ti, V, Nb, Ta, Mo or W, the gap in r²SCAN is typically 0 to 15% below the measured edge of absorption, by our tests."], "caution": "Some of these results are doubtful; see the notes after them.", "structure": {"cell": {"a": 8.932, "c": 7.633}, "sites": [["Sr", "3f", 0.3993, 0, 0], ["Ta", "6i", 0.7616, 0, 0.255], ["Si", "4h", "1/3", "2/3", 0.2891], ["O", "2d", "1/3", "2/3", 0.5], ["O", "3f", 0.7848, 0, 0], ["O", "3g", 0.713, 0, 0.5], ["O", "6i", 0.187, 0, 0.2713], ["O", "12l", 0.1774, 0.6868, 0.2061]], "relaxed_in": "r²SCAN", "starting_structure": "a measured one from the Crystallography Open Database"}, "values": {"host_band_gap_eV": 4.71, "stable_charges": null, "transition_levels": [{"charges": "+2/+1", "above_valence_band_eV": 0.49, "below_conduction_band_eV": 4.22}, {"charges": "+1/-2", "above_valence_band_eV": null, "below_conduction_band_eV": null}]}, "ground_state": {"method": "r²SCAN", "program": "our DFT code", "energy_above_hull_meV_per_atom": 5, "magnetic_order": "none"}, "notes_on_the_results": {"notes": ["VASP then ran HSE06 on five of the defect's structures and on the perfect cell, with the atoms held. Those are the states that were stable in r²SCAN or might become so, and the hybrid hasn't tested any other charge. The valence-band top is the perfect cell's highest level, moved by r²SCAN's step from its k-point to the true top, and the gap of 4.7 eV is HSE06's by our DFT code. These values leave out spin–orbit coupling, which narrows the ground state's gap by 0.04 eV.", "The study in r²SCAN has these doubts. The closed shell at a charge of 0 came out unstable beside a stable open one, from whose structure it wasn't started. So a lower form or spin of it may have been missed, and its energy and levels aren't settled. The hybrid ran only on its structures, so a level beside a charge of 0 isn't settled here either.", "As the Fermi level rises through the gap, the defect's charge seems to go from +2 to +1, then −2. (+2/+1) lies 0.49 eV above the valence-band top and 4.22 eV below the conduction-band bottom. (+1/−2) isn't settled, and came out 1.38 eV above the valence-band top and 3.33 eV below the conduction-band bottom. It takes more than one electron at once (negative U), and there the charge 0 lies 0.86 eV higher and −1 lies 0.42 eV higher.", "Counting from the valence-band top, the study from r²SCAN's energies, in the same gap, has (+2/+1) at 0.36 eV; (+1/−2) at 1.32 eV. Not all of that study's levels are settled.", "At a charge of −2, its 12 nearest O (at first 2.74 to 3.09 Å away) move about 0.1 Å outwards. At a charge of +1, with one unpaired electron and 92% of the atoms' spin on two O, one O atom nearby moves 1.0 Å towards the site, and then has 1 O at 1.32 Å, while one other O atom moves 1.0 Å towards the site. At a charge of +2, one O atom nearby moves 2.0 Å towards the site, and then has 2 O at 1.45 to 1.48 Å.", "At a charge of +2, HSE06 leaves a force of 1.0 eV/Å, net of any in the perfect cell, on an atom, so that state might gain up to some tenths of an eV by relaxing.", "In the study in r²SCAN, the last hole at a charge of +2 is bound hardly more deeply, if at all, than one that traps itself in the perfect crystal, which gains 1.05 eV with its self-interaction avoided. So it may belong or pass to the host, and that charge may not be stable. In such a compound of Ta, HSE06's gap may be too wide as well as too narrow, and the levels' depths err with it."], "on_the_method": {"known_error": "This sort of defect wasn't checked systematically, but donors' levels deeper than 0.1 eV were 0.3 eV from measured ones on average, and anion vacancies' 0.5 eV."}}, "run_times": {"this_property": ["Our DFT code, HSE06 single point (39 atoms, 3×3×3 k-mesh): 2.5 min on 16 vCPUs (AMD EPYC).", "Our DFT code, r²SCAN single point with band energies (39 atoms, 4×4×4 k-mesh, bands at 4 k-points): 16 s on 16 vCPUs (AMD EPYC).", "Our DFT code, r²SCAN DFPT Γ-point phonons, permittivity and Born charges with their ground state (39 atoms, 3×3×3 k-mesh, further k-points of its own for the field's response): 2.7 min on 16 vCPUs (AMD EPYC).", "pydefect, finite-size charge corrections, 38 runs: 2 to 7 s each on 4 vCPUs (AMD EPYC), summing to 2.1 min.", "Its runs, timed or not, include those on the perfect crystal, and the semilocal search for the defect's structures."]}}